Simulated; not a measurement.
{"subject": "A step of wet etching: the Ge–H bond of GeH(SiH₃)₂–H, attacked in water by F⁻ with NH₄⁺, with 3 further water molecules", "context": "The cluster is a free molecule that stands for one site of SiGe, with no lattice to hold it. The etchant is met in ammonium fluoride. Clusters and etchants are crossed systematically, so this needn't be a workable etch, and one step's rate isn't a film's etch rate.", "cluster_smiles": "[SiH3][GeH:1]([SiH3])[H:2]", "etchant_smiles": "[F-:3].[NH4+]", "numbered_atoms": "1 is the centre, 2 leaves it, and 3 or an atom like it attacks. Protons on N, O, S and halogens are free to move, so the names are of the starting forms.", "total_charge": 0, "method": {"search": "A learned potential (OrbMol-v2), with a correction for the solvent that we fitted to DFT, searched at random for the complexes, intermediates and saddles, with protons passing directly or by way of the other molecules. It kept only paths on which the named etchant breaks the named bond, though a water may bind the centre too, and which leave the cluster's other bonds whole. So an attack by another of the molecules, on another bond or on a capping group may be faster. Most of that search ran on a quicker network that we taught to copy the potential, which then refined the lowest. All structures are closed shells, so no path by way of radicals, or of the solid's own electrons and holes, was searched.", "structures_and_vibrations": "B3LYP-D4 in PySCF, in a C-PCM continuum of water with SMD's radii (but at least 2 Å for metals), then converged the lowest candidates, followed each saddle downhill to both its ends by relaxations in short steps, and gave the vibrations, by differences of its forces. Its basis is def2-SVP on H to F, and def2-TZVP on heavier atoms without the main groups' f functions, with diffuse functions on N, chalcogens and halogens. Every structure, vibration and energy here is from DFT or beyond. ", "energies": "Final energies are single points by PySCF, in the def2-TZVPD basis with density fitting, in SMD's continuum of water at 25 °C, with SMD18's radii for Br and I and at least 2 Å for each metal. Elements past Kr have def2's scalar-relativistic core potentials, and there is no other relativity, no spin–orbit coupling and no counterpoise correction. The second continuum is C-PCM, with 1.2 times the van der Waals radii (1.32 Å for H, and at least 2.4 Å for metals) and no surface tensions. The values in a vacuum are on the same structures. There most ions with two or more negative charges don't bind their last electrons, which only the basis holds in. CCSD(T) is a composite estimate of its basis limit in a vacuum, with ωB97M-V's solvation energy added: Hartree–Fock in quadruple zeta, MP2's correlation extrapolated from triple and quadruple zeta (both by PySCF), and Psi4's DLPNO-CCSD(T) less its local MP2 in triple zeta, with its normal cut-offs, but for a tight one on pairs and looser ones on triples. The bases are jun-cc-pV(n+d)Z for H, B to F and Al to Cl, cc-pwCVnZ for the d block, and aug-cc-pwCVnZ less its highest diffuse shell for the heavier p block, with core potentials from Cu on. The d block's outer cores and the heavier p block's d shells are correlated, and other cores are frozen. On 14 small reactions of ours, the local approximation was 0.014 eV (0.6% of their mean size) from canonical CCSD(T) on average, and at most 0.04 eV (3%), and bound every complex a little too weakly.", "charges_and_bond_orders": "Charges, Wiberg's bond orders (both in intrinsic atomic orbitals) and frontier levels are ωB97M-V's in SMD. Atoms are numbered by their lines in that point's own structure, and angles are in degrees.", "free_energies": "A free energy adds to each method's energy the zero-point and thermal terms of a rigid rotor and harmonic oscillator, with Grimme's free-rotor entropy for soft modes, at 1 mol/L. Each state is the lowest arrangement that was found for it, with no symmetry number or entropy of conformers, so values are for one bond. Changes of conformer and of hydrogen bonds, the moves of protons away from an intermediate's centre or within the reactants' and products' complexes, and a metal's uptake of water are all taken to be fast.", "barriers_and_rates": "The barrier is the largest rise in free energy along the path, from the separate reactants, their complex, or any intermediate that is reached before that rise's top. B3LYP-D4, with estimated thermal terms, judges which minima off the path are so reached. But where such a minimum seemed deep enough to raise the barrier, and its way in lay within about 30 kJ/mol of that top, ωB97M-V at 25 °C settles it for all methods. Every method's barrier is along the path that is lowest by ωB97M-V, which needn't be its own lowest. Rates are Eyring's, with no tunnelling or recrossing. The continuum is that of pure water at 25 °C at every temperature, which is a rough stand-in for a hot or concentrated bath, and its own entropy is counted in the energy. Bringing molecules together costs a gas's entropy here, so a barrier from the separate reactants probably grows too fast with temperature, by roughly 15 kJ/mol in 100 K, and these rates give no reliable activation energy."}, "known_errors": "These calculations missed their check against measurements, in every method. On 31 measured rates of molecules in water, ωB97M-V's barriers are 13 kJ/mol (17%) off on average, which is over a hundredfold in rate. It orders 49 of 53 clearly different pairs of molecules' rates rightly, but its differences are about as far off as the measured ones are large. Against 19 etch rates of Si, Ge and their compounds, each taken as one site's barrier, it's 27 kJ/mol (30%) off, and orders only 16 of 21 clear pairs rightly, so it doesn't predict selectivities. Its 22 activation energies are 30 kJ/mol (51%) too low on average. No molecule tested an oxidation, fluoride's attack on Si, or any bond of Si or Ge but Si–O, and nothing tested HfO₂, ZrO₂, a low-k film or any III–V compound but AlN. For bonds of Ge, ωB97M-V rightly makes SiGe slower than Si in TMAH, but with a barrier 40 kJ/mol (46%) too high. That of Ge in H₂O₂ is 57 (83%) too high, which wrongly makes it slower than Si there, though it really etches far faster. In our own tests, three new searches in place of the one, with an earlier and less thorough way of following them up, moved 102 barriers by 4 kJ/mol (6%) on average, 13 of them by over 10, and by at most 26. Converging and vibrating the structures again in a triple-zeta basis on every atom moved 21 smaller cases' barriers by 1.2 kJ/mol (1.4%) on average, and by at most 4. The forces leave out the grid's response. Adding it, on a finer grid, moved 34 structures' free energies by 0.3 kJ/mol on average (0.4% of a typical barrier), and by at most 3.", "separate_reactants": {"about": "The zero of every level is the cluster alone at 1 mol/L, and the etchant together with its waters at 1 mol/L, each in the continuum. That leaves out the coming together of F⁻ and NH₄⁺ from a dilute bath, whose free energy is −6 kJ/mol by ωB97M-V at 1 mol/L, from three waters round each. The etchant's waters are arranged as in a further search, for forms with fewer hydrogen bonds, whose softer vibrations lower the free energy. ", "cluster": {"centre": "Ge2", "centre's_charge": 0.05, "centre's_neighbours": [{"atoms": "Ge2–H7", "group": "H, which leaves", "length_ang": 1.545, "bond_order": 0.97, "charge": -0.07}, {"atoms": "Ge2–Si1", "group": "SiH₃", "length_ang": 2.391, "bond_order": 1.0, "charge": 0.44, "angle_from_the_leaving_atom": 109}, {"atoms": "Ge2–Si3", "group": "SiH₃", "length_ang": 2.391, "bond_order": 1.0, "charge": 0.44, "angle_from_the_leaving_atom": 109}, {"atoms": "Ge2–H8", "group": "H", "length_ang": 1.545, "bond_order": 0.97, "charge": -0.07, "angle_from_the_leaving_atom": 107}], "highest_filled_eV": -9.633, "lowest_empty_eV": 1.108}, "etchant_with_its_waters": {"molecules": "F⁻ + NH₄⁺ + 3 H₂O", "highest_filled_eV": -11.274, "imaginary_modes_counted_as_real_per_cm": ["50i", "33i", "23i", "15i"]}}, "mechanism": "direct: no adduct of the new group was found to lie on the path", "lowest_path_found": [{"point": "the reactants' complex", "molecules": "GeSi₂H₈ + F⁻ + NH₄⁺ + 3 H₂O", "free_energy_at_25_C_kJ_per_mol": {"ωB97M-V": 43.9, "PBE0-D3(BJ)": 38.0, "r²SCAN-D4": 42.3, "LC-ωPBE-D3(BJ)": 43.1, "ωB97M-V in C-PCM": 50.5}, "energy_without_thermal_terms_by_ωB97M-V_kJ_per_mol": -26.2, "centre": "Ge2", "centre's_charge": 0.05, "centre's_neighbours": [{"atoms": "Ge2–H4", "group": "H, which leaves", "length_ang": 1.546, "bond_order": 0.97, "charge": -0.07}, {"atoms": "Ge2–Si1", "group": "SiH₃", "length_ang": 2.392, "bond_order": 1.0, "charge": 0.44, "angle_from_the_leaving_atom": 109}, {"atoms": "Ge2–Si3", "group": "SiH₃", "length_ang": 2.391, "bond_order": 1.0, "charge": 0.43, "angle_from_the_leaving_atom": 109}, {"atoms": "Ge2–H13", "group": "H", "length_ang": 1.546, "bond_order": 0.96, "charge": -0.07, "angle_from_the_leaving_atom": 107}]}, {"point": "saddle 1", "what": "Between the two ends of its descents, Ge2–F5 forms, Ge2–N6 forms, Ge2–H4 breaks and H20 moves from N6 to H4.", "unstable_mode_per_cm": "537i", "that_mode_mostly_changes": ["N6–H20", "H4–H20", "Ge2–H4"], "free_energy_at_25_C_kJ_per_mol": {"ωB97M-V": 158.9, "PBE0-D3(BJ)": 152.2, "r²SCAN-D4": 142.8, "LC-ωPBE-D3(BJ)": 167.9, "ωB97M-V in C-PCM": 156.1}, "energy_without_thermal_terms_by_ωB97M-V_kJ_per_mol": 103.1, "centre": "Ge2", "centre's_charge": 0.39, "centre's_neighbours": [{"atoms": "Ge2–H4", "group": "H₂, which leaves", "length_ang": 1.998, "bond_order": 0.26, "charge": -0.22}, {"atoms": "Ge2–Si1", "group": "SiH₃", "length_ang": 2.39, "bond_order": 0.97, "charge": 0.45, "angle_from_the_leaving_atom": 81}, {"atoms": "Ge2–Si3", "group": "SiH₃", "length_ang": 2.388, "bond_order": 0.98, "charge": 0.45, "angle_from_the_leaving_atom": 83}, {"atoms": "Ge2–F5", "group": "F", "length_ang": 1.971, "bond_order": 0.38, "charge": -0.61, "hydrogen_bonds_accepted": 2, "angle_from_the_leaving_atom": 179}, {"atoms": "Ge2–N6", "group": "NH₃", "length_ang": 3.804, "bond_order": 0.04, "charge": -0.74, "hydrogen_bonds_accepted": 1, "angle_from_the_leaving_atom": 33}, {"atoms": "Ge2–H13", "group": "H", "length_ang": 1.537, "bond_order": 0.95, "charge": -0.07, "angle_from_the_leaving_atom": 87}], "other_changing_bonds": [{"atoms": "H4–H20", "length_ang": 0.954, "bond_order": 0.52}, {"atoms": "N6–H20", "length_ang": 1.436, "bond_order": 0.33}]}, {"point": "the products' complex", "molecules": "GeSi₂H₈OF⁻ + NH₄⁺ + H₂ + 2 H₂O", "free_energy_at_25_C_kJ_per_mol": {"ωB97M-V": 65.7, "PBE0-D3(BJ)": 76.3, "r²SCAN-D4": 63.4, "LC-ωPBE-D3(BJ)": 73.9, "ωB97M-V in C-PCM": 56.7}, "energy_without_thermal_terms_by_ωB97M-V_kJ_per_mol": 15.3, "centre": "Ge2", "centre's_charge": 0.49, "centre's_neighbours": [{"atoms": "Ge2–H4", "group": "H₂, which leaves", "length_ang": 3.978, "bond_order": 0, "charge": 0.01}, {"atoms": "Ge2–Si1", "group": "SiH₃", "length_ang": 2.386, "bond_order": 0.97, "charge": 0.42}, {"atoms": "Ge2–Si3", "group": "SiH₃", "length_ang": 2.385, "bond_order": 0.97, "charge": 0.43}, {"atoms": "Ge2–F5", "group": "F", "length_ang": 2.311, "bond_order": 0.18, "charge": -0.72, "hydrogen_bonds_accepted": 1}, {"atoms": "Ge2–O7", "group": "OH", "length_ang": 1.933, "bond_order": 0.57, "charge": -0.89, "hydrogen_bonds_accepted": 1}, {"atoms": "Ge2–H13", "group": "H", "length_ang": 1.536, "bond_order": 0.94, "charge": -0.09}]}], "barrier": {"at_25_C_kJ_per_mol": {"ωB97M-V": 158.9, "PBE0-D3(BJ)": 152.2, "r²SCAN-D4": 142.8, "LC-ωPBE-D3(BJ)": 167.9, "ωB97M-V in C-PCM": 156.1}, "range_over_the_methods_kJ_per_mol": 25.1, "that_range_as_percent_of_ωB97M-V's_barrier": 16, "by_ωB97M-V_it_runs": "from the separate reactants to saddle 1", "its_parts_by_ωB97M-V_kJ_per_mol": {"energy_in_a_vacuum": 33.2, "the_continuum": 69.9, "zero_point_energy": -0.6, "thermal_enthalpy": -1.4, "minus_T_times_entropy": 57.8}, "the_same_rise_by_the_structures'_B3LYP-D4_kJ_per_mol": 158.4}, "rates": [{"celsius": 25, "barrier_by_ωB97M-V_kJ_per_mol": 158.9, "log10_of_the_rate_per_second_with_1_mol_per_L_of_etchant_with_its_parts_together": {"ωB97M-V": -15.0, "PBE0-D3(BJ)": -13.9, "r²SCAN-D4": -12.2, "LC-ωPBE-D3(BJ)": -16.6, "ωB97M-V in C-PCM": -14.6}}, {"celsius": 80, "barrier_by_ωB97M-V_kJ_per_mol": 169.3, "log10_of_the_rate_per_second_with_1_mol_per_L_of_etchant_with_its_parts_together": {"ωB97M-V": -12.2, "PBE0-D3(BJ)": -11.2, "r²SCAN-D4": -9.8, "LC-ωPBE-D3(BJ)": -13.5, "ωB97M-V in C-PCM": -11.8}}], "net_reaction": {"about": "That bond's reaction with the neutral reagent, between separate molecules in the continuum with no explicit water, each at 1 mol/L but for water, which is pure. Against eight measured equilibria, ωB97M-V's net reactions are 28 kJ/mol (109%) too favourable for the four in which HF replaces a borate's OH, and 6 (47%) off on average for the rest. Against the NBS tables (Wagman et al., J. Phys. Chem. Ref. Data 11, Suppl. 2, 1982), ωB97M-V in SMD hydrates a lone HF 14 kJ/mol (43%) too weakly, and a water 4 kJ/mol (16%) too strongly, which by itself makes the side with HF too high.", "smiles": "F + [SiH3][GeH2][SiH3] >> [F][GeH]([SiH3])[SiH3] + [H][H]", "free_energy_at_25_C_kJ_per_mol": {"ωB97M-V": -20.9, "PBE0-D3(BJ)": -12.3, "r²SCAN-D4": -25.2, "LC-ωPBE-D3(BJ)": -15.5, "CCSD(T)": -12.2, "ωB97M-V in C-PCM": -22.3}, "energy_without_thermal_terms_by_ωB97M-V_kJ_per_mol": -15.8}, "starts_in_the_search": 11046, "series": ["Ge–H, with H or SiH₃ on the centre, in which what changes is the number of SiH₃ groups on the centre", "MH–H with two M′H₃ groups, in which what changes is the elements M and M′", "GeH(SiH₃)₂–H with each etchant"], "structures_ang": {"the separate cluster": ["Si -1.481 -1.152 -0.720", "Ge -0.502 0.791 0.270", "Si 1.864 0.550 0.514", "H -1.223 -2.344 0.131", "H -2.951 -0.991 -0.875", "H -0.888 -1.396 -2.061", "H -0.806 2.025 -0.609", "H -1.141 1.042 1.655", "H 2.465 1.764 1.126", "H 2.170 -0.618 1.382", "H 2.494 0.328 -0.813"], "the reactants' complex": ["Si -1.708 2.620 -1.032", "Ge 0.431 1.704 -1.583", "Si 0.263 -0.529 -2.423", "H 1.086 2.598 -2.661", "F 1.635 -1.584 2.002", "N 0.018 0.457 2.214", "O -2.144 -0.999 1.068", "O -0.311 -3.041 1.100", "O 3.174 -0.812 0.038", "H -2.561 2.664 -2.249", "H -1.573 4.002 -0.500", "H -2.390 1.785 -0.010", "H 1.355 1.742 -0.345", "H -0.119 -1.470 -1.341", "H 1.550 -0.974 -3.015", "H -0.782 -0.579 -3.480", "H 0.737 -0.332 2.182", "H -0.868 0.087 1.802", "H -0.145 0.760 3.179", "H 0.348 1.255 1.662", "H -1.545 -1.786 0.999", "H -2.311 -0.725 0.154", "H 0.479 -2.522 1.428", "H -0.081 -3.302 0.195", "H 2.873 0.085 -0.169", "H 2.587 -1.105 0.786"], "saddle 1": ["Si 0.184 1.658 0.996", "Ge 0.413 -0.586 0.206", "Si -1.115 -2.287 0.896", "H 1.137 -0.820 2.054", "F -0.316 -0.323 -1.607", "N 2.856 -2.427 2.468", "O 0.280 1.908 -2.998", "O -2.908 0.656 -1.429", "O -2.135 3.154 -2.516", "H -0.416 2.548 -0.028", "H -0.687 1.642 2.199", "H 1.520 2.186 1.376", "H 1.790 -1.029 -0.313", "H -0.359 -3.503 1.292", "H -2.064 -2.635 -0.192", "H -1.878 -1.792 2.070", "H 2.898 -2.643 3.467", "H 2.674 -3.295 1.957", "H 3.769 -2.067 2.177", "H 1.825 -1.465 2.198", "H 0.414 1.673 -3.928", "H 0.114 1.053 -2.537", "H -2.748 1.564 -1.768", "H -1.241 2.787 -2.721", "H -1.980 3.809 -1.819", "H -2.029 0.233 -1.499"], "the products' complex": ["Si -2.018 -0.073 1.032", "Ge -0.512 -0.357 -0.797", "Si -1.108 -1.913 -2.503", "H 1.842 -0.276 -4.003", "F -0.210 -2.334 0.362", "N 1.621 1.226 2.234", "O -0.620 1.366 -1.666", "O 0.261 2.862 0.379", "O 1.393 -1.562 2.182", "H -3.002 -1.185 1.070", "H -1.290 -0.046 2.328", "H -2.781 1.202 0.918", "H 0.991 -0.205 -0.516", "H -1.472 -1.230 -3.775", "H 0.017 -2.842 -2.786", "H -2.281 -2.716 -2.067", "H 1.077 1.757 1.509", "H 1.505 0.183 2.138", "H 2.615 1.463 2.145", "H 1.302 1.512 3.166", "H -1.525 1.573 -1.943", "H 1.778 -0.202 -3.248", "H -0.504 3.280 0.801", "H -0.108 2.385 -0.417", "H 0.776 -1.904 1.460", "H 2.253 -1.967 1.998"]}, "run_times": ["search by a learned potential (OrbMol-v2) plus a model of solvation (26 atoms): 521 s on 32 vCPUs (Intel Xeon).", "convergence of saddles, with the descents to their ends, by B3LYP-D4 in C-PCM water, in PySCF (26 atoms): 2,551 s on 8 vCPUs (AMD EPYC).", "relaxation of the lowest candidates by B3LYP-D4 in C-PCM water, in PySCF, 2 runs (26 atoms): 415 to 472 s each on 8 vCPUs (AMD EPYC).", "vibrations by B3LYP-D4 in C-PCM water, in PySCF, 3 runs (26 atoms): 790 to 902 s each on 16 vCPUs (AMD EPYC).", "search by a learned potential (OrbMol-v2) plus a model of solvation, 3 runs (11 to 15 atoms): 16 to 397 s each on 16 vCPUs (AMD EPYC).", "relaxation of the lowest candidates by B3LYP-D4 in C-PCM water, in PySCF, 5 runs (2 to 15 atoms): 12 to 152 s each on 4 vCPUs (AMD EPYC).", "vibrations by B3LYP-D4 in C-PCM water, in PySCF, 5 runs (2 to 15 atoms): 4 to 250 s each on 4 vCPUs (AMD EPYC).", "search by a learned potential (OrbMol-v2) plus a model of solvation, 2 runs (2 atoms): 11 to 13 s each on 4 vCPUs (AMD EPYC).", "def2-TZVPD single points in PySCF, in four functionals in SMD water, and in ωB97M-V also in C-PCM and a vacuum, 8 runs (2 to 26 atoms): 5 to 913 s each on 4 vCPUs (AMD EPYC)."]}